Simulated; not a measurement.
{"formula": "Ru2InSn", "space_group": "P4/mmm", "property": "optical response and colour of a metal", "method": {"name": "r²SCAN", "program": "dft", "known_error": "In our tests on 21 metals, its reflectance near 633 nm missed the measured one by 4 percentage points in the median, but by 19 to 28 in copper, TiN and AuAl₂, and in an earlier test by 38 in VN."}, "notes": ["The spectrum is that of independent particles, without local fields or spin–orbit coupling. The free electrons' damping isn't calculated, but taken as 0.1 eV. The transitions between bands are smeared by 0.1 eV, and their lifetimes, which would smooth peaks and dips, are left out.", "A reflectance is a flat surface's at normal incidence, and the colour is that of its mirror reflection in daylight. They and ε are means over polarisations. The film is free-standing and has that mean ε, and the sunlight is AM1.5G. The sphere is far smaller than the wavelength, and a value for a range is a mean over photon energy. The dip is the lowest clear local minimum from 390 to 750 nm, and its place is only rough.", "The lowest plasmon is taken as the first energy at which ε₁ rises through zero with an ε₂ under 2, or under 5 if that zero is sharp. The strongest peak of energy loss can lie far higher. Over 8 eV ε₁ often grazes zero, so the plasmon can be many eV wide, and another zero could have counted. Its energy hasn't been tested against measurement."], "values": {"unscreened_plasma_energy_of_free_electrons_eV": 5.75, "least_unscreened_plasma_energy_over_polarisations_eV": 5.68, "polarisation_of_plasmon_and_onset": "none, as they are those of the mean ε", "lowest_plasmon_eV": 16.53, "interband_onset_eV": null, "reflectance_percent": {"450 nm": 37, "550 nm": 50, "633 nm": 48, "650 nm": 47}, "permittivity_at_633_nm": {"ε1": 8.9, "ε2": 19}, "dip_in_reflectance": {"wavelength_nm": 440, "reflectance_percent": 37}, "interband_ε2": {"0.5 eV": 15, "0.75 eV": 5.5, "1 eV": 3.8, "1.25 eV": 4.9, "1.5 eV": 8.0, "2 eV": 20, "3 eV": 13, "5 eV": 6.4}, "colour_CIELAB": {"L*": 75, "a*": -3, "b*": 11, "C*": 11}, "sunlight_absorbed_by_an_opaque_piece_percent": 48, "daylight_through_a_10_nm_film_percent": 26, "width_of_hyperbolic_range_eV": 0.0, "absorption_of_a_small_sphere_in_water_um2_per_um3": {"400 to 700 nm": 15, "700 to 1350 nm": 9.8}, "mean_interband_ε2_from_800_to_2500_nm": 6.1}, "structure": {"cell": {"a": 3.194, "c": 6.415}, "sites": [["Ru", "2g", 0, 0, 0.2587], ["In", "1c", 0.5, 0.5, 0], ["Sn", "1d", 0.5, 0.5, 0.5]], "relaxed_in": "r²SCAN", "starting_structure": "a calculated one from the Alexandria database"}, "ground_state": {"method": "r²SCAN", "program": "dft", "energy_above_hull_meV_per_atom": 63, "magnetic_order": "none"}, "notes_on_the_results": {"notes": ["The free electrons' plasma energy is 5.75 eV (5.8 across c and 5.7 along c). The mean ε₁ first rises through zero at 1.31 eV, but with an ε₂ of 6.9 that is too damped to count as a plasmon. The lowest zero that is sharp, or has little loss, is the plasmon at 16.53 eV.", "Up to 8 eV, the mean ε₂ of the transitions between bands has local peaks of 20 at 2.0 eV, 16 at 3.1 eV and 17 at 6.7 eV. It is already over 1 at 0.3 eV, the lowest energy that is looked at, so no onset is given. A clear window, in which it stays under 1 just above the plasmon, is looked for only where the plasmon lies under 5 eV.", "Between 0.5 and 5 eV, a small sphere of it in water absorbs with its most prominent peak at 4.07 eV, where its cross-section for each volume is 45 μm² per μm³ and ε is 0.81 + 6.2i. The sphere's plasmon needs ε₁ near −3.5 and a small ε₂.", "From 3.48 eV to 3.93 eV, ε₁ is negative for one polarisation and positive for another. But to count as hyperbolic it has to be larger in size than ε₂ in both, and no such range is 0.05 eV wide. Within that stretch it comes nearest at 3.58 eV, where ε is 0.61 + 11i across c and −0.56 + 11i along c."]}, "run_times": {"this_property": ["r²SCAN single point with independent-particle optics (4 atoms, 968 k-points, 484-point k-mesh for the optics, 61 bands, k·p interpolation between the k-points): 50 s on 4 vCPUs (Intel Xeon)."]}}